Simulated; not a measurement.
{"property": "migration barrier, by several methods", "host": "ZnSe", "host_structure": "zinc-blende", "defect": "interstitial Al", "charge": 3, "unpaired_electrons": 0, "definition": "The highest point of the lowest path that was found on which the guest can travel without end in at least one direction, counted from the defect's lowest form (a form is a relaxed local minimum), at a fixed charge and spin. As for diffusion in equilibrium, the path needn't pass through that form, though a guest that starts there has to get out of it first. The guest may take a host atom's site while that atom stays beside it (within 3.3 Å for the lowest form, unless the path has a lower one, and about 4.7 Å on the way, or 0.3 Å more in the larger cell). It leaves out the energy to form the defect, and any trapping at others. That path is r²SCAN's, for travel in all three dimensions. A rough first look in r²SCAN tried the charges +3 and +1. This one was taken as the lowest of those over part of the gap. It needn't be the stable one at a given Fermi level.", "in_every_method": "The structures are r²SCAN's, in fixed supercells on the host's r²SCAN lattice, and the other methods' values are at those. A method shares the doubts of those that it builds on. There is no zero-point, thermal or spin–orbit term, and the two functionals have no added dispersion term. The values are for supercells with no spin polarisation, and a state with opposite moments on two parts of the defect can be lower. A charged cell has a uniform background, and no correction, which would nearly cancel in a barrier.", "check_against_measurements": "Only the two functionals were set against measurements of anything like this defect. The search can miss a lower form or path, which no later method would mend, and a measured barrier can include trapping or be along a harder direction.", "methods": [{"method": "r²SCAN", "program": "dft", "how": "Plane-wave PAW DFT, on the host's r²SCAN lattice, with the supercell fixed and all atoms free. Forms were relaxed from many starts and joined by climbing-image elastic bands, in r²SCAN at 420 eV, in 64 sites with 2×2×2 k-points. The search then went on from its low forms and hops in 128 sites with one mean-value k-point. In all it took 62 relaxations and 37 bands in r²SCAN. r²SCAN's barrier is from single points on the deciding structures, at 520 eV with 2×2×2 k-points. Those runs were made earlier, and aren't among the times below.", "known_error": "It missed 10 loosely measured barriers of interstitials, most in nitrides, by 0.43 eV on average (at worst 1.15 too low).", "doubts": ["Some of these results are doubtful; see the notes after them."], "barrier_eV": 1.51, "notes_on_the_results": {"doubts": ["In r²SCAN a form with the displaced host atom further from the guest, or the host further rearranged, lies up to 0.2 eV below the lowest compact form. It isn't the zero here, so the barrier may be too low by that much, or the defect may break up before it travels."]}}, {"method": "HSE06", "program": "dft", "how": "r²SCAN's value, plus the change from r²SCAN to HSE06 in self-consistent single points, in 64 sites at 520 eV with 2×2×2 k-points.", "known_error": "With its own structures it did about as well as r²SCAN on those.", "barrier_eV": 1.54}, {"method": "RPA+ on r²SCAN's orbitals", "program": "dft", "how": "r²SCAN's value, plus the change from r²SCAN to exact exchange with random-phase correlation and a local short-range correction, evaluated once on r²SCAN's orbitals. That is for the whole cell of 64 sites at 500 eV, without the cores' correlation, at the one k-point (½, ½, 0).", "known_error": "It wasn't checked on this sort of defect, and was no nearer than r²SCAN to other guests' measured barriers. Another k-point moved its change by up to 0.24 eV in a test with a small gap, and by 0.03 or less in four others.", "barrier_eV": 1.67, "each_run_with_its_scf": ["33.0 minutes on 32 vCPUs, with 25 GiB", "33.5 minutes on 32 vCPUs, with 25 GiB"]}, {"method": "RPA+ on HSE06's orbitals", "program": "dft", "how": "HSE06's value, plus the change from HSE06 to exact exchange with random-phase correlation and a local short-range correction, evaluated once on HSE06's orbitals. That is for the whole cell of 64 sites at 500 eV, without the cores' correlation, at the one k-point (½, ½, 0).", "known_error": "It wasn't checked on this sort of defect, and was no nearer than r²SCAN to other guests' measured barriers. Other k-points moved its change by up to 0.05 eV in five hops in Si and Ge.", "barrier_eV": 1.65, "each_run_with_its_scf": ["42.5 minutes on 32 vCPUs, with 33 GiB", "42.4 minutes on 32 vCPUs, with 33 GiB"]}, {"method": "CCSD(T) embedded in RPA+", "program": "dft", "how": "The value in RPA+ on HSE06's orbitals, plus the change when coupled cluster with singles, doubles and perturbative triples replaces it for a region around the defect, in the same cell and at the same k-point. It keeps about 8 to 11 virtual natural orbitals for each occupied one, with an MP2 correction for more. The rest of the crystal stays in RPA+.", "known_error": "It wasn't checked on this sort of defect, and was no nearer than r²SCAN to other guests' measured barriers. A larger region or more virtual orbitals moved it by up to 0.03 eV in five simple closed-shell hops.", "why_null": "It wasn't run, since a region of whole shells, with all the nearest neighbours of the atoms that change, would have over about 48 occupied orbitals, the limit that was set for these machines' memory.", "barrier_eV": null}], "structures": {"about": "r²SCAN's places in the smaller cell, in Å, of the atoms near the change, at the minimum and then at the saddle, where like atoms are paired by nearness. The saddle needn't lie beside the minimum, so the arrows needn't show a single hop, and an atom's periodic image may be nearer to the guest than the place that is shown.", "unit_cell_ang": [[5.666, 0.0, 0.0], [0.0, 5.666, 0.0], [0.0, 0.0, 5.666]], "supercell_ang": [[0.0, -11.332, 0.0], [-11.332, 0.0, 0.0], [0.0, 0.0, -11.332]], "atoms": ["Al 0.00 0.00 0.00 → 1.73 0.99 -0.99", "Zn -3.06 0.00 0.00 → -0.47 -0.12 0.12", "Se -1.50 -1.37 1.38 → -1.63 -1.53 1.53", "Se 1.31 1.41 1.41 → 1.30 1.42 1.34", "Se 1.31 -1.41 -1.41 → 1.30 -1.34 -1.42", "Se -1.50 1.38 -1.38 → -1.53 1.42 -1.42", "Se 4.13 1.44 -1.44 → 4.06 1.42 -1.42", "Se -4.40 1.44 1.44 → -4.38 1.42 1.40", "Se -4.40 -1.44 -1.44 → -4.37 -1.40 -1.42", "Zn 2.73 2.85 -0.03 → 2.84 3.18 0.12", "Zn 2.73 0.03 -2.85 → 2.84 -0.12 -3.18", "Zn -5.96 0.00 0.00 → -5.76 -0.06 0.06", "Zn -2.97 -3.00 -0.06 → -3.00 -2.86 -0.02", "Zn -2.98 0.06 3.00 → -3.00 0.02 2.86", "Zn -2.97 3.00 0.06 → -2.98 2.85 0.01", "Zn -2.98 -0.06 -3.00 → -2.98 -0.01 -2.86", "Zn 0.02 2.98 -2.98 → -0.14 2.86 -2.86"]}, "run_times": ["r²SCAN single point, in the DFT code, 2 runs (65 atoms): 30 to 39 s each on 16 vCPUs (AMD EPYC).", "HSE06 single point, in the DFT code, 2 runs (65 atoms): 186 to 208 s each on 16 vCPUs (AMD EPYC).", "RPA+ single point on r²SCAN's orbitals, in the DFT code, 2 runs (65 atoms): 1,983 to 2,013 s each on 32 vCPUs (AMD EPYC).", "RPA+ single point on HSE06's orbitals, in the DFT code, 2 runs (65 atoms): 2,543 to 2,554 s each on 32 vCPUs (AMD EPYC)."]}